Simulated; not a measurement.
{"fragment": "SiF3", "formula": "SiF3", "face": "CsCl-type RuSi(110)", "about": "Part of a network of reactions for the thermal atomic layer deposition of RuSi on itself. The slab was cut from the crystal at rev-vdW-DF2's lattice (a = 2.931 Å), and is 6.3 Å thick, with its lowest 50% of atoms held and Ru and Si outermost. In rev-vdW-DF2 it had the lowest surface energy of 8 endings of 5 low-index faces that aren't polar, each in its smallest cell, at chemical potentials midway between those of the film's equilibria with its two neighbouring solids. In rev-vdW-DF2's tests of this slab with Cl, CO and an adatom, a finer k-mesh than the energies' moved an energy of adsorption by up to 0.03 eV (1.5%), a wider cell (where the site was the same) by 0.02 eV (1.1%), and more held layers by 0.04 eV (2.2%), where the percentages are of those energies' mean size. The film is taken to be this form of the crystal, though it may grow in another, or be amorphous.", "method": "Plane-wave PAW DFT. rev-vdW-DF2 made the structures and vibrations, from starts that learned potentials proposed, and r²SCAN+rVV10, optB88-vdW and RPBE are single points on those structures. optB88-vdW is close kin to rev-vdW-DF2, so their agreement shows little, and RPBE has no dispersion, so it binds large fragments too weakly. A star marks what is adsorbed. Each fragment is alone in its cell on a clean face, where a film that grows is crowded and rough. Energies are electronic, with no zero-point energy unless they say so. The slab is Ru32Si32, with its lowest 32 atoms held, in a cell of 0.97 nm² by 22.5 Å, with a dipole correction. Its k-mesh is 2×2 shifted for structures and 3×3 for energies, which are extrapolated from a Gaussian smearing of 0.2 eV. Each energy had a search for lower electronic states. rev-vdW-DF2's also tested for a magnet, and the other methods have spin only where it found one. Free molecules and solids were relaxed in rev-vdW-DF2 too, in cells and meshes of their own, and each method has one cutoff for them and the slab. Atoms count as bonded within 1.22 times the sum of their covalent radii plus 0.1 Å, and hollows of different stacking aren't told apart. Wavenumbers are with the slab held still, so by the reduced mass the stretch of a bond to one of its atoms is too low, by up to about half where that atom is much the lighter.", "search": "The learned potential PET-MAD relaxed 112 starts, which were made by docking it at random sites. It then tried 64 changes to the lowest. Another learned potential relaxed 144 more starts. DFT relaxed 6 of the proposed structures.", "known_errors": ["Against 9 binding energies of H, O and small molecules on Ru, Rh and Ir, derived from measurements, the mean absolute error was 0.33 eV (29% of the mean size) in rev-vdW-DF2, 0.49 (43%) in r²SCAN+rVV10, 0.33 (29%) in optB88-vdW and 0.29 (25%) in RPBE. In rev-vdW-DF2, all of them were too strong. RPBE's error is mostly that of NH₃ and two alkanes, which it binds too weakly or not at all. In rev-vdW-DF2, 7 differences between them of over 0.2 eV (0.61 on average) were 25% off, and 100% had the right sign. So rev-vdW-DF2 missed our pass mark (0.2 eV and 25%, with differences under 50% off and 85% right in sign). Trends between faces are barely tested. No measured case had a halogen, a precursor or a large ligand, or was on Mo or a compound.", "A random 75 early fragments were searched again, about three times as hard and from another seed. In rev-vdW-DF2 that found a state over 0.1 eV lower (3% of a mean formation energy) in 6 of them, by at most 0.8 eV. The larger ones among them had had about 50 to 65 starts on PET-MAD, where later ones have 112."], "formation_energy_eV": {"reaction": "3 HF(g) + SiH4(g) → SiF3* + 3.5 H2(g)", "rev-vdW-DF2": -4.84, "r²SCAN+rVV10": -5.19, "optB88-vdW": -5.01, "RPBE": -3.97, "range": "1.22 eV, 26% of their mean size (0.35 eV without RPBE)", "signs": "agree"}, "in_rev-vdW-DF2": {"bonded": "Si to 1 Ru", "bonds_to_the_slab_Å": {"Si2–Ru(s)": [2.39]}, "own_bonds_Å": {"F1–Si2": 1.61, "Si2–F3": 1.61, "Si2–F4": 1.62}, "bader_charge_e": -0.08, "bader_charges_e": {"F1": -0.86, "Si2": 2.5, "F3": -0.86, "F4": -0.86}, "work_function_eV": {"clean": 5.14, "with_it": 5.93}, "d_band_centre_of_the_bonded_atoms_when_clean_eV": -1.33, "largest_move_of_a_slab_atom_Å": 0.09, "wavenumbers_cm-1": "23 32 40 158 159 172 295 299 424 763 844 856", "structure_Å": "F1 0.00 0.00 3.05; Si2 1.42 -0.17 2.32; F3 2.08 -1.45 3.05; F4 2.29 1.08 2.85; Ru(s) 1.34 -0.30 -0.06"}, "run_times": ["a search for a fragment's poses with the learned potential PET-MAD (68 atoms): 228 s on 16 vCPUs (AMD EPYC).", "relaxations with a learned potential, and not DFT (68 atoms): 13 s on one shared H100.", "rev-vdW-DF2 relaxation of a slab, 7 runs (64 to 68 atoms): 22 to 124 s each on 16 vCPUs (AMD EPYC, Intel Xeon).", "rev-vdW-DF2 single point on a slab, with a search for lower electronic states, 3 runs (64 to 68 atoms): 13 to 317 s each on 16 vCPUs (AMD EPYC, Intel Xeon).", "r²SCAN+rVV10 single point on a slab, with a search for lower electronic states, 2 runs (64 to 68 atoms): 57 to 71 s each on 16 vCPUs (AMD EPYC).", "optB88-vdW single point on a slab, with a search for lower electronic states, 2 runs (64 to 68 atoms): 24 to 25 s each on 16 vCPUs (AMD EPYC).", "RPBE single point on a slab, with a search for lower electronic states, 2 runs (64 to 68 atoms): 15 to 19 s each on 16 vCPUs (AMD EPYC).", "rev-vdW-DF2 force constants of an adsorbate by finite differences in the DFT code (68 atoms): 174 s on 16 vCPUs (AMD EPYC)."]}